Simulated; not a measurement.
{"film": "Rh", "face": "Rh(111)", "precursor": "Rh(C2H4)2(acac)", "co_reactants": ["Zn(C2H5)2"], "abbreviations": {"Hacac": "acetylacetone (enol), C5H8O2", "acac": "acetylacetonate, C5H7O2"}, "about": "A calculated cycle of thermal atomic layer deposition (ALD), in growth on one face of the film itself, so it says nothing of nucleation on another material. Its values are calculated, and use a measurement only where they say so. The precursor and the process may never have been tried, and volatility wasn't calculated. * marks an adsorbed species, (g) a gas and (s) a solid. Formulas show which atoms are joined, and no multiple bonds.", "caveat": "In rev-vdW-DF2's tests of this slab with Cl, CO and an adatom, a finer k-mesh than the energies' moved an energy of adsorption by up to 0.01 eV (0.6%), a wider cell (where the site was the same) by 0.04 eV (2.1%), and more held layers by 0.06 eV (3.0%), where the percentages are of those energies' mean size. The clean slab has no moment in rev-vdW-DF2, but r²SCAN+rVV10 has a magnetic state that is 3 meV an atom lower, which isn't used.", "series": ["Thermal ALD on Rh(111) with Zn(C2H5)2, in which the metal's precursor changes", "Thermal ALD on Rh(111) from Rh(C2H4)2(acac), in which the co-reactant changes", "Thermal ALD from Rh(C2H4)2(acac) and Zn(C2H5)2, in which the film or its face changes"], "conditions": "Rh(C2H4)2(acac) at 10 Pa for 2 s, then Zn(C2H5)2 at 100 Pa for 10 s, each followed by 5 s in vacuum.", "method": {"slab": "The slab was cut from the crystal at rev-vdW-DF2's lattice (a = 3.811 Å), and is 6.6 Å thick, with its lowest 50% of atoms held.", "dft": "Plane-wave PAW DFT in our DFT code. Each adsorbed fragment and each step was calculated alone on a slab about 11 to 14 Å wide. Learned potentials proposed poses and paths, and rev-vdW-DF2 gave the structures and the adsorbates' harmonic vibrations. r²SCAN+rVV10, optB88-vdW and RPBE are single points on those. optB88-vdW is close kin to rev-vdW-DF2, so their agreement shows little. RPBE has no dispersion, and can leave a molecule unbound on those structures, which acts as a false barrier to its landing, so its kinetics means little for bulky precursors.", "network": "The steps were listed by rule: the loss of each ligand, the scissions of small fragments, chosen transfers of H and of ligands, and the ways to volatile products. A step outside that list may be faster. A metal complex or silane that any of our cycles doses is taken only in the pose in which it lands, even where a step makes it on the face. Some have a form that is lower by 0.2 to about 2 eV, so such a step can be far too slow. A larger ligand breaks down only by the one or two routes that a rough search with the learned potential PET-MAD found easiest, and takes H in one order. That choice matters: for one Ru precursor, adding other cycles' carbon fragments cut the growth 7 to 600 times, and the precursor's own deposition thousands of times. The co-reactant by itself runs on all this cycle's steps, which depend on the precursor's ligands, so its own deposit, and whether growth counts as self-limited, can differ greatly between cycles on one face.", "rates": "Harmonic transition-state theory, on the adsorbates' own modes less a saddle's lowest, with those under 50 cm⁻¹ raised to that, and ideal gases with their full entropy. There's no tunnelling, and equivalent paths count once. Diffusion and a molecule's landing in its adsorbed state are assumed to have no barrier. An atom joins or leaves a solid, with no barrier, as a bare adatom. On a flat face a lone one usually lies well above the solid, so the last ligand may leave more easily at a real step or island. A metal atom can also do so with one of the face's O, as at a kink, and in a further run with one halogen. Either can give etching, which may or may not be real. Where DFT's layers of a compound film's own elements, or of Al or Zn, gather into islands, atoms also pass straight between those and the solids, which can speed etching as well as growth, though a step's values are a lone adatom's. Other atoms first have to leave theirs.", "simulation": "Our own mean-field rate equations, with 15 sites a nm² and nothing fitted to measurements, ran from the clean face for up to 100 cycles. Residues can go on building up for thousands, so even a growth that isn't marked as still changing may later fall, or stop. By-products never return, one with a metal, Si or B but no C or H leaves no faster than its vapour pressure in that functional allows (where it isn't also a reactant, and the calculated solids and 100 Pa of O2 can make it up; RPBE's is often many powers of ten above the others', and can give false etching), and the face keeps its structure. In a cycle, residues stay on top and block the face, and a solid that their chemical potentials favour is only noted. The precursor was also run by itself, on the steps that all its cycles on this face share, and once more with its metal's carbides, nitrides, oxides and phosphides free to grow and one atomic layer of the film within reach. Any carbon of its own can also become graphite, with no barrier, in a third such run, and in no other. In those three its own O, and its N except on a nitride, are crowded as its other fragments are. No other solid has a surface of its own, so the model can miss the growth of an oxide that ends a real window. The cycles ended sooner only where they repeated exactly, or were very slow to integrate. Any others are marked as still changing if their deposit varied by over 5% plus 0.005 atoms a nm² in the last 30, unless they swing. A swing's mean can depend on the time steps. Bare foreign adatoms that are under 1e-20 a site name no solid, unless the face also holds islands of them, or bare carbon chains.", "crowding": "A fragment's binding weakens as in DFT's layers of it, or of one with the same two or more atoms other than H, and steeply beyond the densest, which a small cell can make too sharp for a large ligand. Any other, and NH3, is raised by the layer's spreading pressure times its van der Waals footprint, and if it's volatile by at most its binding. Any attraction in DFT's layers is left out, unless single atoms gather into islands. A gas with a calculated vapour pressure counts as volatile above 1e-4 Pa, a sharp switch that can itself start or stop the growth. Only this cycle's own layers lend their curves, so another cycle on this face may crowd the same fragment differently. A molecule that may lie on top of the layer takes almost no room, so one that evaporates slowly can pile up past a layer. A metal complex's saddle is raised as its reactants are, and any other by the mean of its two sides. There are no hydrogen bonds between unlike species, so NH3 and H2O are hindered too much. In 5678 of our rev-vdW-DF2 calculations of a fragment or a saddle in a layer of another, made after this rule was chosen, the mean rise was 0.52 eV, and 0.80 eV by this rule, whose mean error was 0.50 eV (77% of the rises' mean size). 40% of those layers were of O, CO, Cl or F, and 75% on pure metals. A full layer can jam, since a step's products need their whole size in it, which can give a false lack of growth. Growth can be very sensitive to those sizes: making one residue 7% smaller cut one cycle's a hundredfold, and giving fragments that differ only in H their own sizes, in place of one, moved some onsets by over 200 K, in several functionals alike. The model also assumes that H crowds only H, that bare metal atoms crowd only each other, that a co-reactant's own O, N, halogen, Si, B, Al or Zn species crowd only each other (but for O beside a halide or oxide precursor), and that all the rest crowd each other. In DFT's layers those groups do crowd each other. The assumption stands in for a real layer's defects and for reactions on top of it, so the groups' amounts can add up to more than a real face holds. One further run has a single group. Where a layer was calculated in two cells, and its lone fragment binds more strongly in the wider one than in the narrower, that gain is left out, as is any smaller repulsion."}, "checks_against_measurements": ["This model missed our pass mark against published processes (70% of each outcome right, and temperatures within 50 K, better than guessing their median and 75% in order). So did an earlier version, whose cases guided its changes. It ran at its own doses, on flat faces, and is fitted to no case, but wasn't built blind to any. Growth counted, self-limited or not, at any temperature that the paper tried, unless one foreign solid stayed favoured. The figures are rev-vdW-DF2's. Its new cases are too few for a pass. Of 6 processes that grew the metal, it grew it in 3, but all of those are just old cases with one more dose. In 6 that grew an oxide or a nitride, it grew no metal, but nothing else either. For 7 precursors, its temperatures of decomposition were a mean 219 K from the published ones (42% of the absolute temperature; +162 K with its sign), or 120 K (23%; +40 K) if their carbon can become graphite, against 85 K for guessing their median. Many of the published ones are only upper bounds, and one is disputed. On the old cases, which are no test of the changes, it grew the metal in 19 of the 24 that did (RPBE in 4, and rev-vdW-DF2 in 2 if every adsorbate crowds every other), and wrongly in 3 of the 11 that didn't. It was off by 78 K (16%; +58 K) in 18 lowest reported temperatures of growth, against 47 K for guessing, and by 267 K (50%; +255 K) in 8 of decomposition, or 126 K (24%; +37 K) with graphite, against 86 K. Temperatures outside 50 to 650 °C count as those ends, and without graphite 9 of the 15 precursors didn't decompose below 650 °C. Most of the processes that grew the metal burn the ligands of Ru, Rh or Ir, and none confirms the model's growth from a chloride, or of a silicide or an aluminide.", "Against the tabulated enthalpies of 26 whole reactions of 12 precursors (halides, carbonyls and RuO₄), for each molecule of precursor, the mean absolute error was 1.57 eV (47% of the mean size) in rev-vdW-DF2, 1.59 (47%) in r²SCAN+rVV10, 1.94 (57%) in optB88-vdW and 1.76 (52%) in RPBE. Every one was too far uphill in every method, so the methods' spread doesn't show this error. VASP repeated three of them in all but RPBE, and was a further 0.05 to 0.36 eV uphill (2% to 13% of the error). In rev-vdW-DF2, 93 differences between them of over 0.3 eV (5.1 on average) were 15% off, and 95% had the right sign. So rev-vdW-DF2 missed our pass mark (0.5 eV and 15%). For 3 that burn two precursors' ligands, the mean absolute error was 5.53 eV (8.9% of the mean size) in rev-vdW-DF2, 4.46 (7.1%) in r²SCAN+rVV10, 5.67 (9.1%) in optB88-vdW and 4.88 (7.8%) in RPBE. So rev-vdW-DF2 missed our pass mark (the same).", "Against 15 barriers of small molecules on Ru, Rh, Ir and NiAl, derived from measurements (three are those of functionals that match molecular beams, one of them RPBE), the mean absolute error was 0.41 eV (46% of the mean size) in rev-vdW-DF2, 0.50 (55%) in r²SCAN+rVV10, 0.35 (39%) in optB88-vdW and 0.16 (18%) in RPBE. On average rev-vdW-DF2 put the 7 from the gas 0.56 eV (77%) too low, the 5 splittings on the surface 0.29 eV (31%) too low and the 3 recombinations 0.28 eV (22%) too high. In rev-vdW-DF2, 29 differences between them of over 0.2 eV (0.87 on average) were 58% off, and 86% had the right sign. So rev-vdW-DF2 missed our pass mark (0.2 eV and 25%, with differences under 50% off and 85% right in sign). RPBE met it. Trends between faces are barely tested. No measured case had a halogen, a precursor or a large ligand, or was on Mo or a silicide.", "Against 9 binding energies of H, O and small molecules on Ru, Rh and Ir, derived from measurements, the mean absolute error was 0.33 eV (29% of the mean size) in rev-vdW-DF2, 0.49 (43%) in r²SCAN+rVV10, 0.33 (29%) in optB88-vdW and 0.29 (25%) in RPBE. In rev-vdW-DF2, all of them were too strong. RPBE's error is mostly that of NH₃ and two alkanes, which it binds too weakly or not at all. In rev-vdW-DF2, 7 differences between them of over 0.2 eV (0.61 on average) were 25% off, and 100% had the right sign. So rev-vdW-DF2 missed our pass mark (0.2 eV and 25%, with differences under 50% off and 85% right in sign). Trends between faces are barely tested. No measured case had a halogen, a precursor or a large ligand, or was on Mo or a compound."], "this_network": {"fragments": 58, "steps": {"with a saddle": 83, "with an estimated top": 1, "dropped, since a fragment of theirs falls apart by itself": 1}, "layers": 14}, "how_steps_are_given": "Each functional's list is the reaction energy and the barrier (electronic, in eV), and log10 of the rate constant per second at 200, 300 and 400 °C. All are for the bare face, and count from reactants that lie apart, so crowding changes them. A rate is the constant times each reactant's coverage, and a landing's is for one site at its dose's pressure. The bonds and the prefactor are rev-vdW-DF2's, and the prefactor goes with the electronic barrier at 300 °C. The lists of fastest steps rank only scissions, chosen transfers and desorption, and not additions or most other reverse steps, which may be faster.", "cycle": {"simulation": "rev-vdW-DF2's at 400 °C", "outcome": "no growth of Rh, with solid C favoured", "route": "A closed route for one unit of film, which doesn't run at any useful rate. It's pieced together from the commonest steps in any of that simulation's cycles, with a preference for taking up a co-reactant and for ordinary by-products.", "net": {"reaction": "Rh(C2H4)2(acac)(g) + 3 Zn(C2H5)2(g) → Rh(s) + 3 Zn(g) + 19/2 C2H4(g) + 2 CO(g) + 7/2 H2(g)", "electronic energy, and free energy at 200, 300 and 400 °C with each gas at 1 bar, in eV": {"rev-vdW-DF2": [9.85, -0.5, -2.38, -4.25], "r²SCAN+rVV10": [12.21, 1.86, -0.02, -1.89], "optB88-vdW": [9.46, -0.89, -2.78, -4.64], "RPBE": [8.08, -2.27, -4.15, -6.02]}, "agreement": "The functionals agree on the sign at 300 °C, where they differ by up to 4.13 eV, or 177% of its mean size.", "by_other_methods": {"about": "Enthalpy at 298 K, partly from measurement. The gases and the solid's free atoms are in each method, in Gaussians, with rev-vdW-DF2's vibrations. The atoms condense by their elements' measured enthalpies of sublimation (CRC Handbook, 2000), and a compound forms from its elements in rev-vdW-DF2. It has no spin–orbit coupling, whose lowering of a heavy atom would put deposition further downhill. No rate or simulation uses it. Against the tabulated enthalpies of 12 reductions of gaseous halides and oxides by H₂, the mean absolute error was 0.46 eV (20% of the mean size) in ωB97M-V, 0.55 (23%) in ωB97M(2) and 0.35 (15%) in CCSD(T). So ωB97M-V missed our pass mark (0.5 eV and 15%). On the 26 reactions by which the slabs' methods were checked, the mean absolute error was 0.72 eV (21% of the mean size) in ωB97M-V, 0.85 (25%) in ωB97M(2) and 0.32 (9.4%) in CCSD(T). On the 3 that burn ligands, the mean absolute error was 1.68 eV (2.7% of the mean size) in ωB97M-V, 1.68 (2.7%) in ωB97M(2) and 0.32 (2.1%) in CCSD(T) (on the 1 that gave a value). No scored case had Rh or Ir.", "enthalpy_at_25_°C_eV": {"CCSD(T)": 8.61, "ωB97M-V": 8.09, "ωB97M(2)": 8.87}}}, "doses": [{"dose": "Rh(C2H4)2(acac)", "sum": "Rh(C2H4)2(acac)(g) → Rh(s) + 2 C2H4(g) + 2 CO(g) + 7/2 H2(g) + 3/2 C2*", "steps": [{"step": "Rh(C2H4)2(acac)(g) → Rh(C2H4)2(acac)*", "rev-vdW-DF2": [-2.46, 0.0, 3.7, 3.7, 3.6], "r²SCAN+rVV10": [-3.12, 0.0, 3.7, 3.7, 3.6], "optB88-vdW": [-2.48, 0.0, 3.7, 3.7, 3.6], "RPBE": [0.47, 0.47, -8.3, -7.4, -6.8]}, {"step": "Rh(C2H4)2(acac)* → Rh(CH3C(O)CHC(CH2)O)(C2H4)2* + H*", "rev-vdW-DF2": [-0.34, 0.45, 9.5, 10.1, 10.5], "r²SCAN+rVV10": [-0.42, 0.39, 10.1, 10.6, 10.9], "optB88-vdW": [-0.22, 0.54, 8.4, 9.2, 9.8], "RPBE": [-0.2, 0.55, 8.3, 9.1, 9.7], "bonds_at_the_saddle": "C–H 1.40 Å", "log10_prefactor": 14.0}, {"step": "Rh(CH3C(O)CHC(CH2)O)(C2H4)2* → Rh(C2H4)2* + CH3C(O)CHC(CH2)O*", "rev-vdW-DF2": [0.05, 0.43, 9.0, 9.8, 10.4], "r²SCAN+rVV10": [0.03, 0.37, 9.6, 10.3, 10.8], "optB88-vdW": [0.04, 0.36, 9.7, 10.4, 10.9], "RPBE": [-0.23, 0.31, 10.2, 10.8, 11.2], "bonds_at_the_saddle": "Rh–O 2.47 Å", "log10_prefactor": 13.6}, {"step": "CH3C(O)CHC(CH2)O* → CH2C(O)CHC(CH2)O* + H*", "rev-vdW-DF2": [-0.4, 0.26, 10.7, 10.9, 11.1], "r²SCAN+rVV10": [-0.52, 0.2, 11.3, 11.4, 11.6], "optB88-vdW": [-0.29, 0.39, 9.3, 9.8, 10.2], "RPBE": [-0.12, 0.52, 7.9, 8.7, 9.2], "bonds_at_the_saddle": "C–H 1.44 Å", "log10_prefactor": 13.2}, {"step": "CH2C(O)CHC(CH2)O* → CH2C(O)CHC(CH)O* + H*", "rev-vdW-DF2": [0.54, 1.13, 3.2, 5.1, 6.4], "r²SCAN+rVV10": [0.63, 1.24, 2.0, 4.1, 5.5], "optB88-vdW": [0.62, 1.2, 2.4, 4.4, 5.8], "RPBE": [0.38, 0.99, 4.7, 6.3, 7.4], "bonds_at_the_saddle": "C–H 1.58 Å", "log10_prefactor": 15.0}, {"step": "CH2C(O)CHC(CH)O* → CH2C(O)CHCO* + CH*", "rev-vdW-DF2": [-0.68, 0.52, 7.8, 8.7, 9.4], "r²SCAN+rVV10": [-0.86, 0.52, 7.8, 8.7, 9.4], "optB88-vdW": [-0.59, 0.6, 7.0, 8.1, 8.8], "RPBE": [-0.45, 0.65, 6.4, 7.6, 8.4], "bonds_at_the_saddle": "C–C 1.82 Å", "log10_prefactor": 13.3}, {"step": "Rh(C2H4)2* → Rh(C2H4)* + C2H4*", "rev-vdW-DF2": [-0.11, 0.09, 11.3, 11.4, 11.5], "r²SCAN+rVV10": [-0.08, 0.11, 11.2, 11.4, 11.5], "optB88-vdW": [-0.11, 0.11, 11.2, 11.3, 11.4], "RPBE": [-0.23, 0.16, 10.7, 10.9, 11.1], "bonds_at_the_saddle": "Rh–C 2.60 Å", "log10_prefactor": 12.3}, {"step": "CH2C(O)CHCO* → CH2C(CH)O* + CO*", "rev-vdW-DF2": [-0.26, 0.82, 5.4, 6.9, 7.9], "r²SCAN+rVV10": [-0.28, 0.91, 4.4, 6.1, 7.3], "optB88-vdW": [-0.23, 0.81, 5.5, 7.0, 8.0], "RPBE": [-0.44, 0.6, 7.7, 8.8, 9.6], "bonds_at_the_saddle": "C–C 1.83 Å", "log10_prefactor": 14.1}, {"step": "CH2C(CH)O* → CH2C(C)O* + H*", "rev-vdW-DF2": [-0.1, 0.45, 10.3, 10.9, 11.4], "r²SCAN+rVV10": [-0.17, 0.56, 9.1, 10.0, 10.6], "optB88-vdW": [-0.02, 0.47, 10.1, 10.8, 11.3], "RPBE": [-0.04, 0.23, 12.6, 12.9, 13.1], "bonds_at_the_saddle": "C–H 1.55 Å", "log10_prefactor": 14.9}, {"step": "CH2C(C)O* → CH2CO* + C*", "rev-vdW-DF2": [-0.29, 0.55, 8.4, 9.3, 10.0], "r²SCAN+rVV10": [-0.39, 0.65, 7.3, 8.5, 9.3], "optB88-vdW": [-0.27, 0.54, 8.5, 9.4, 10.1], "RPBE": [-0.27, 0.39, 10.1, 10.8, 11.2], "bonds_at_the_saddle": "C–C 1.99 Å", "log10_prefactor": 14.2}, {"step": "Rh(C2H4)* → Rh* + C2H4*", "rev-vdW-DF2": [0.35, 0.52, 6.8, 7.7, 8.4], "r²SCAN+rVV10": [0.32, 0.46, 7.4, 8.2, 8.8], "optB88-vdW": [0.35, 0.52, 6.7, 7.7, 8.3], "RPBE": [0.61, 0.83, 3.4, 4.9, 6.0], "bonds_at_the_saddle": "Rh–C 2.78 Å", "log10_prefactor": 12.3}, {"step": "CH2CO* → CHCO* + H*", "rev-vdW-DF2": [-0.17, 0.5, 9.6, 10.3, 10.8], "r²SCAN+rVV10": [-0.14, 0.56, 8.9, 9.7, 10.3], "optB88-vdW": [-0.12, 0.55, 9.0, 9.8, 10.4], "RPBE": [-0.26, 0.4, 10.6, 11.2, 11.6], "bonds_at_the_saddle": "C–H 1.54 Å", "log10_prefactor": 14.7}, {"step": "CHCO* → CO* + CH*", "rev-vdW-DF2": [-1.19, 0.24, 11.0, 11.4, 11.7], "r²SCAN+rVV10": [-1.33, 0.2, 11.4, 11.8, 12.0], "optB88-vdW": [-1.13, 0.32, 10.1, 10.7, 11.0], "RPBE": [-1.11, 0.31, 10.2, 10.8, 11.1], "bonds_at_the_saddle": "C–C 1.59 Å", "log10_prefactor": 13.5}, {"step": "C2H4* → C2H4(g)", "times": "2", "rev-vdW-DF2": [1.26, 1.26, 3.3, 5.4, 6.9], "r²SCAN+rVV10": [1.49, 1.49, 0.7, 3.3, 5.1], "optB88-vdW": [1.23, 1.23, 3.6, 5.7, 7.2], "RPBE": [0.51, 0.51, 11.2, 12.0, 12.5], "log10_prefactor": 16.5}, {"step": "CO* → CO(g)", "times": "2", "rev-vdW-DF2": [2.1, 2.1, -5.7, -1.9, 0.7], "r²SCAN+rVV10": [2.3, 2.3, -7.8, -3.7, -0.8], "optB88-vdW": [2.0, 2.0, -4.6, -1.0, 1.5], "RPBE": [1.58, 1.58, -0.2, 2.7, 4.6], "log10_prefactor": 16.6}, {"step": "2 CH* → C2H2*", "times": "1/2", "rev-vdW-DF2": [0.46, 1.14, 0.6, 2.8, 4.3], "r²SCAN+rVV10": [0.57, 1.21, -0.1, 2.1, 3.7], "optB88-vdW": [0.4, 1.13, 0.7, 2.9, 4.4], "RPBE": [0.4, 1.13, 0.8, 2.9, 4.4], "bonds_at_the_saddle": "C–C 2.31 Å", "log10_prefactor": 12.8}, {"step": "C2H2* → CHC* + H*", "times": "1/2", "rev-vdW-DF2": [0.27, 0.97, 4.6, 6.2, 7.3], "r²SCAN+rVV10": [0.17, 0.93, 5.1, 6.6, 7.7], "optB88-vdW": [0.4, 1.09, 3.3, 5.1, 6.4], "RPBE": [0.39, 1.09, 3.3, 5.1, 6.4], "bonds_at_the_saddle": "C–H 1.61 Å", "log10_prefactor": 14.7}, {"step": "CH* + C* → CHC*", "rev-vdW-DF2": [0.45, 1.33, -1.1, 1.3, 3.1], "r²SCAN+rVV10": [0.57, 1.42, -2.1, 0.5, 2.4], "optB88-vdW": [0.45, 1.31, -1.0, 1.5, 3.2], "RPBE": [0.42, 1.3, -0.8, 1.6, 3.3], "bonds_at_the_saddle": "C–C 2.29 Å", "log10_prefactor": 13.0}, {"step": "CHC* → C2* + H*", "times": "3/2", "rev-vdW-DF2": [0.56, 1.32, 0.6, 2.9, 4.5], "r²SCAN+rVV10": [0.49, 1.31, 0.7, 2.9, 4.5], "optB88-vdW": [0.6, 1.36, 0.2, 2.6, 4.2], "RPBE": [0.59, 1.35, 0.3, 2.6, 4.2], "bonds_at_the_saddle": "C–H 1.63 Å", "log10_prefactor": 14.5}, {"step": "2 H* → H2*", "times": "7/2", "rev-vdW-DF2": [0.57, 0.59, 7.6, 8.9, 9.8], "r²SCAN+rVV10": [0.62, 0.63, 7.1, 8.5, 9.4], "optB88-vdW": [0.53, 0.57, 8.1, 9.3, 10.1], "RPBE": [0.53, 0.55, 8.1, 9.3, 10.1], "bonds_at_the_saddle": "H–H 1.17 Å", "log10_prefactor": 14.1}, {"step": "H2* → H2(g)", "times": "7/2", "rev-vdW-DF2": [0.47, 0.47, 9.4, 10.2, 10.7], "r²SCAN+rVV10": [0.65, 0.65, 7.4, 8.6, 9.3], "optB88-vdW": [0.39, 0.39, 10.3, 10.9, 11.3], "RPBE": [0.22, 0.22, 12.0, 12.3, 12.6], "log10_prefactor": 14.3}, {"step": "Rh* → Rh(s)", "reaction_energy_eV": {"rev-vdW-DF2": -1.55, "r²SCAN+rVV10": -1.62, "optB88-vdW": -1.47, "RPBE": -1.36}}]}, {"dose": "Zn(C2H5)2", "sum": "3 Zn(C2H5)2(g) + 3/2 C2* → 3 Zn(g) + 15/2 C2H4(g)", "steps": [{"step": "Zn(C2H5)2(g) → Zn(C2H5)* + C2H5*", "times": "3", "note": "No minimum was found for Zn(C2H5)2*, whose pieces stand for it.", "rev-vdW-DF2": [-2.29, 0.0, 4.9, 4.8, 4.8], "r²SCAN+rVV10": [-2.63, 0.0, 4.9, 4.8, 4.8], "optB88-vdW": [-2.35, 0.0, 4.9, 4.8, 4.8], "RPBE": [-1.11, 0.0, 4.9, 4.8, 4.8]}, {"step": "Zn(C2H5)* → Zn* + C2H5*", "times": "3", "rev-vdW-DF2": [-0.15, 0.45, 7.5, 8.3, 8.9], "r²SCAN+rVV10": [-0.15, 0.36, 8.6, 9.2, 9.6], "optB88-vdW": [-0.14, 0.49, 7.1, 8.0, 8.6], "RPBE": [0.35, 0.85, 3.3, 4.8, 5.9], "bonds_at_the_saddle": "Zn–C 2.10 Å", "log10_prefactor": 12.3}, {"step": "C2H5* → C2H4* + H*", "times": "6", "rev-vdW-DF2": [-0.37, 0.36, 9.6, 10.1, 10.5], "r²SCAN+rVV10": [-0.46, 0.32, 10.0, 10.4, 10.8], "optB88-vdW": [-0.28, 0.48, 8.4, 9.1, 9.6], "RPBE": [-0.21, 0.51, 8.0, 8.8, 9.4], "bonds_at_the_saddle": "C–H 1.33 Å", "log10_prefactor": 13.3}, {"step": "C2* + H* → CHC*", "times": "3/2", "rev-vdW-DF2": [-0.56, 0.76, 5.5, 6.9, 7.9], "r²SCAN+rVV10": [-0.49, 0.82, 4.8, 6.4, 7.4], "optB88-vdW": [-0.6, 0.76, 5.5, 6.9, 7.9], "RPBE": [-0.59, 0.76, 5.5, 6.9, 7.9], "bonds_at_the_saddle": "C–H 1.63 Å", "log10_prefactor": 13.6}, {"step": "CHC* + H* → C2H2*", "times": "3/2", "rev-vdW-DF2": [-0.27, 0.7, 6.0, 7.3, 8.3], "r²SCAN+rVV10": [-0.17, 0.75, 5.4, 6.8, 7.8], "optB88-vdW": [-0.4, 0.7, 6.0, 7.3, 8.3], "RPBE": [-0.39, 0.7, 6.0, 7.3, 8.2], "bonds_at_the_saddle": "C–H 1.61 Å", "log10_prefactor": 13.5}, {"step": "C2H2* + H* → CH2CH*", "times": "3/2", "rev-vdW-DF2": [0.42, 0.63, 6.1, 7.3, 8.2], "r²SCAN+rVV10": [0.46, 0.67, 5.7, 7.0, 7.9], "optB88-vdW": [0.37, 0.64, 6.0, 7.3, 8.1], "RPBE": [0.35, 0.62, 6.2, 7.4, 8.3], "bonds_at_the_saddle": "C–H 1.50 Å", "log10_prefactor": 12.9}, {"step": "CH2CH* + H* → C2H4*", "times": "3/2", "rev-vdW-DF2": [0.07, 0.52, 7.1, 8.2, 8.9], "r²SCAN+rVV10": [0.17, 0.62, 6.1, 7.3, 8.2], "optB88-vdW": [-0.08, 0.48, 7.6, 8.6, 9.3], "RPBE": [-0.13, 0.49, 7.5, 8.5, 9.2], "bonds_at_the_saddle": "C–H 1.61 Å", "log10_prefactor": 12.8}, {"step": "C2H4* → C2H4(g)", "times": "15/2", "values": "as above"}, {"step": "Zn* → Zn(g)", "times": "3", "rev-vdW-DF2": [1.69, 1.69, -3.7, -0.6, 1.5], "r²SCAN+rVV10": [2.13, 2.13, -8.3, -4.5, -1.8], "optB88-vdW": [1.65, 1.65, -3.3, -0.3, 1.8], "RPBE": [1.21, 1.21, 1.5, 3.6, 5.1], "log10_prefactor": 14.3}]}]}, "competing_reactions": {"fastest_steps_of_each_reactant_and_ligand": {"Rh(C2H4)2(acac)*": [{"step": "Rh(C2H4)2(acac)* → Rh(CH3C(O)CHC(CH2)O)(C2H4)2* + H*", "values": "as above"}, {"step": "Rh(C2H4)2(acac)* → Rh(C2H4)(acac)* + C2H4*", "note": "Its top is the highest of several saddles.", "rev-vdW-DF2": [-0.13, 0.38, 9.3, 10.0, 10.4], "r²SCAN+rVV10": [-0.14, 0.44, 8.7, 9.4, 10.0], "optB88-vdW": [-0.09, 0.43, 8.8, 9.6, 10.1], "RPBE": [-0.2, 0.51, 8.0, 8.9, 9.5], "bonds_at_the_saddle": "Rh–C 2.12 Å", "log10_prefactor": 13.3}, {"step": "Rh(C2H4)2(acac)* → Rh(C2H4)2* + acac*", "rev-vdW-DF2": [0.0, 0.45, 9.1, 9.9, 10.5], "r²SCAN+rVV10": [0.02, 0.56, 7.9, 8.9, 9.7], "optB88-vdW": [0.07, 0.45, 9.0, 9.9, 10.5], "RPBE": [-0.17, 0.38, 9.8, 10.5, 11.0], "bonds_at_the_saddle": "Rh–O 2.90 Å", "log10_prefactor": 13.9}, {"step": "Rh(C2H4)2(acac)* → Rh(C2H4)2(acac)(g)", "rev-vdW-DF2": [2.46, 2.46, -6.2, -1.6, 1.6], "r²SCAN+rVV10": [3.12, 3.12, -13.2, -7.4, -3.3], "optB88-vdW": [2.48, 2.48, -6.4, -1.8, 1.4], "RPBE": [-0.47, 0.0, 13.0, 13.1, 13.1], "log10_prefactor": 20.0}], "C2H4*": [{"step": "C2H4* → CH2CH* + H*", "rev-vdW-DF2": [-0.07, 0.45, 9.0, 9.5, 9.9], "r²SCAN+rVV10": [-0.17, 0.44, 9.0, 9.6, 10.0], "optB88-vdW": [0.08, 0.56, 7.8, 8.6, 9.1], "RPBE": [0.13, 0.62, 7.2, 8.1, 8.7], "bonds_at_the_saddle": "C–H 1.61 Å", "log10_prefactor": 13.5}, {"step": "C2H4* → C2H4(g)", "values": "as above"}, {"step": "C2H4* → 2 CH2*", "rev-vdW-DF2": [0.23, 1.23, 0.4, 2.6, 4.1], "r²SCAN+rVV10": [0.11, 1.25, 0.2, 2.4, 3.9], "optB88-vdW": [0.42, 1.32, -0.6, 1.7, 3.4], "RPBE": [0.47, 1.39, -1.3, 1.1, 2.8], "bonds_at_the_saddle": "C–C 1.97 Å", "log10_prefactor": 13.4}], "acac*": [{"step": "acac* → CH3C(O)CHC(CH2)O* + H*", "rev-vdW-DF2": [-0.29, 0.39, 10.5, 11.1, 11.4], "r²SCAN+rVV10": [-0.41, 0.32, 11.2, 11.6, 11.9], "optB88-vdW": [-0.25, 0.46, 9.8, 10.4, 10.9], "RPBE": [-0.26, 0.43, 10.1, 10.7, 11.2], "bonds_at_the_saddle": "C–H 1.42 Å", "log10_prefactor": 14.5}], "C2H5*": [{"step": "C2H5* → CH3CH* + H*", "rev-vdW-DF2": [-0.36, 0.3, 10.5, 10.8, 11.1], "r²SCAN+rVV10": [-0.46, 0.25, 11.0, 11.2, 11.4], "optB88-vdW": [-0.18, 0.41, 9.3, 9.9, 10.3], "RPBE": [-0.21, 0.45, 8.9, 9.5, 10.0], "bonds_at_the_saddle": "C–H 1.58 Å", "log10_prefactor": 13.5}, {"step": "C2H5* → C2H4* + H*", "values": "as above"}, {"step": "C2H5* → CH2* + CH3*", "rev-vdW-DF2": [0.04, 0.98, 3.4, 5.0, 6.2], "r²SCAN+rVV10": [-0.12, 0.97, 3.5, 5.2, 6.3], "optB88-vdW": [0.26, 1.12, 1.9, 3.8, 5.1], "RPBE": [0.4, 1.2, 1.0, 3.1, 4.5], "bonds_at_the_saddle": "C–C 1.99 Å", "log10_prefactor": 13.6}]}, "the_precursor_alone": {"about": "One dose and purge of the precursor on the clean face at 400 °C, in rev-vdW-DF2's simulation.", "gases_given_off_less_taken_up_per_nm2": {"H2(g)": 11, "CO(g)": 4.7, "C2H4(g)": 3.1, "Rh(C2H4)2(acac)(g)": -2.4, "C2H2(g)": 0.052, "CH2CO(g)": 0.022}, "left_on_each_nm2": {"C2*": 4.1, "C*": 1.8, "CHC*": 0.056}, "one_of_its_routes": "Rh(C2H4)2(acac)(g) → Rh(s) + 2 C2H4(g) + 2 CO(g) + 7/2 H2(g) + 3/2 C2*", "steps": [{"step": "Rh(C2H4)2(acac)(g) → Rh(C2H4)2(acac)*", "values": "as above"}, {"step": "Rh(C2H4)2(acac)* → Rh(C2H4)2* + acac*", "values": "as above"}, {"step": "acac* → CH3C(O)CHC(CH2)O* + H*", "values": "as above"}, {"step": "CH3C(O)CHC(CH2)O* → CH2C(O)CHC(CH2)O* + H*", "values": "as above"}, {"step": "CH2C(O)CHC(CH2)O* → CH2C(O)CHC(CH)O* + H*", "values": "as above"}, {"step": "CH2C(O)CHC(CH)O* → CH2C(O)CHCO* + CH*", "values": "as above"}, {"step": "Rh(C2H4)2* → Rh(C2H4)* + C2H4*", "values": "as above"}, {"step": "CH2C(O)CHCO* → CH2C(CH)O* + CO*", "values": "as above"}, {"step": "CH2C(CH)O* → CH2C(C)O* + H*", "values": "as above"}, {"step": "CH2C(C)O* → CH2CO* + C*", "values": "as above"}, {"step": "Rh(C2H4)* → Rh* + C2H4*", "values": "as above"}, {"step": "CH2CO* → CHCO* + H*", "values": "as above"}, {"step": "CHCO* → CO* + CH*", "values": "as above"}, {"step": "C2H4* → C2H4(g)", "times": "2", "values": "as above"}, {"step": "CO* → CO(g)", "times": "2", "values": "as above"}, {"step": "CH* → C* + H*", "times": "1/2", "rev-vdW-DF2": [0.28, 1.03, 3.5, 5.2, 6.4], "r²SCAN+rVV10": [0.17, 0.98, 3.9, 5.6, 6.8], "optB88-vdW": [0.35, 1.09, 2.8, 4.6, 5.9], "RPBE": [0.37, 1.1, 2.7, 4.5, 5.9], "bonds_at_the_saddle": "C–H 1.61 Å", "log10_prefactor": 14.2}, {"step": "CH* + C* → CHC*", "times": "3/2", "values": "as above"}, {"step": "CHC* → C2* + H*", "times": "3/2", "values": "as above"}, {"step": "2 H* → H2*, with no saddle by assumption", "times": "7/2", "note": "Many starts of H2* fell apart as they relaxed on the learned potential PET-MAD, so the simulation lets it split and rejoin with no saddle, beside any path that has one. DFT didn't test that.", "reaction_energy_eV": {"rev-vdW-DF2": 0.57, "r²SCAN+rVV10": 0.62, "optB88-vdW": 0.53, "RPBE": 0.53}}, {"step": "H2* → H2(g)", "times": "7/2", "values": "as above"}, {"step": "Rh* → Rh(s)", "values": "as above"}]}, "by_thermodynamics": {"about": "Each reactant's most favourable overall reaction by itself or with the film, whatever its rate, among the calculated solids and this network's gases, by rev-vdW-DF2's free energy at 300 °C.", "Rh(C2H4)2(acac)": {"reaction": "Rh(C2H4)2(acac)(g) → Rh(s) + 17/4 C(s) + CO2(g) + 15/4 CH4(g)", "electronic energy, and free energy at 200, 300 and 400 °C with each gas at 1 bar, in eV": {"rev-vdW-DF2": [-3.92, -6.36, -6.82, -7.26], "r²SCAN+rVV10": [-3.89, -6.33, -6.79, -7.23], "optB88-vdW": [-3.87, -6.32, -6.78, -7.22], "RPBE": [-3.81, -6.25, -6.71, -7.15]}, "agreement": "The functionals agree on the sign at 300 °C, where they differ by up to 0.11 eV, or 2% of its mean size."}, "Zn(C2H5)2": {"reaction": "Rh(s) + Zn(C2H5)2(g) → RhZn(s) + 3/2 C(s) + 5/2 CH4(g)", "electronic energy, and free energy at 200, 300 and 400 °C with each gas at 1 bar, in eV": {"rev-vdW-DF2": [-3.01, -3.75, -3.89, -4.02], "r²SCAN+rVV10": [-3.35, -4.09, -4.23, -4.36], "optB88-vdW": [-3.02, -3.77, -3.9, -4.03], "RPBE": [-2.58, -3.32, -3.46, -3.59]}, "agreement": "The functionals agree on the sign at 300 °C, where they differ by up to 0.77 eV, or 20% of its mean size."}}, "decomposition_in_the_gas": {"method": "Single points in Gaussian bases in our DFT code, on PBE0-D3(BJ) structures, for the single steps that a search with the learned potential OrbMol-v2 found likeliest. Saddles have transition-state theory's rates, and bonds that break without one a ceiling, from rejoining at every collision. The rates are for 10 Pa of the vapour in 100 Pa of N2, and are forward ones alone, so less is lost where the products rejoin. Surfaces, chains and routes of several steps aren't counted, and can be far faster. Against 5 measured rates of silanes' and aluminium alkyls' eliminations at high pressure, the rates were off by a mean factor of 18.1 in ωB97M-V, 19.8 in PBE0-D3(BJ) and 86.0 in r²SCAN-D4. As free-energy barriers, in ωB97M-V, 8 differences between them of over 0.2 eV (0.68 on average) were 29% off, and 100% had the right sign. So ωB97M-V missed our pass mark (tenfold, with differences under 50% off and 85% right in sign). No transition metal's rate was checked, nor the slowing at low pressure. These rates aren't in the simulation.", "Rh(C2H4)2(acac)": {"fastest_at_400_°C": "Rh(C2H4)2(acac) → Rh(C2H4)(acac) + C2H4", "log10 of a ceiling on the calculated channels' forward rate per second at 200, 300 and 400 °C": {"ωB97M-V": [1.4, 4.4, 6.1], "PBE0-D3(BJ)": [0.0, 3.3, 5.5], "r²SCAN-D4": [-1.6, 2.0, 4.5], "ωB97M(2)": [-1.4, 2.2, 4.6], "CCSD(T)": [-1.0, 2.5, 4.9]}}, "Zn(C2H5)2": {"fastest_at_400_°C": "Zn(C2H5)2 → Zn(C2H5) + C2H5", "doubts": ["The total lacks Zn(C2H5)2 → Zn(CH3CH) + C2H6, which has no rate but may be faster."], "log10 of a ceiling on the calculated channels' forward rate per second at 200, 300 and 400 °C": {"ωB97M-V": [-8.5, -4.7, -1.7], "PBE0-D3(BJ)": [-8.0, -4.0, -0.7], "r²SCAN-D4": [-6.4, -2.9, 0.0], "ωB97M(2)": [-8.7, -5.0, -2.1], "CCSD(T)": [-8.4, -4.7, -2.1]}}}}, "simulated_growth": {"about": "Simulated every 25 °C. Growth is the metal's atoms a nm² in the last cycle, and counts from 0.15. It's unlimited, as in chemical vapour deposition, if it's over 30 or if a dose of the precursor by itself still deposits over a quarter as much after 200 to 1,900 s of it, on the shared steps, which lack any traps or routes that this cycle's add. That deposit may then still be changing, by tenfold or more. What one reactant deposits otherwise is named at about that share, and etching is a net loss of the metal. Such rates assume an endless supply of gas. Self-limited growth needn't be saturated, since the cycle may clear the residues that stop a reactant by itself. A window is where growth is self-limited, the metal's share of the deposit is within 9 at.% of the film's, the precursor doesn't go on depositing with its residues, and no foreign solid is named. One is named only if it's favoured at the end of every dose (in unlimited growth, of the precursor's), among the elements and the incomplete set of compounds, nearly all binary, that were calculated. The face also has to hold over one atom a nm² of each of its foreign elements, even if only in whole ligands, so a solid may be favoured within a window too. Of several, the one that gains most for each of its atoms is named, though another may be more stable. All four functionals put every checked deposition from a halide, a carbonyl or RuO4 too far uphill, by about half of its enthalpy's mean size, so a lack of growth, or etching, may be false even where they agree.", "doubt": "The precursor's carbon has no sink in the model's main runs, so any that stays shuts the face, and limits the growth by assumption. A lack of deposition by the precursor alone, or a window's upper end, is therefore no sign that it's stable. In the other limit, if its carbon can also become graphite with no barrier, which may be too easy, the precursor alone first goes on depositing at 150 °C in rev-vdW-DF2. Only bare C atoms and chains become graphite, so any other fragments can jam the face, and delay that by over 100 K. Zn leaves as fast as its vapour pressure in the model allows at 200 to 650 °C in r²SCAN+rVV10. That rate is an upper bound, and the pressure can be several powers of ten off, so any etching, onset or end of growth there is unsure. Near or below the simulated amounts of CHC*, DFT's layers rebuild the face or react, so their saturation is unsure, and a real face may go on reacting.", "rev-vdW-DF2": {"outcomes": {"50 to 650 °C": "no growth of Rh, with solid C favoured"}, "°C": [100, 150, 200, 250, 300, 350, 400], "Rh in a cycle": [0, 0, 0, 0, 0.011, 0.037, 0.044], "Rh from the precursor alone, with no sink for its carbon": [0, 0, 0, 0, 0, 0, 0], "Rh from the precursor alone, if its residues can form solids, and its carbon graphite, with no barrier": [0.028, 0.38, 3.2, 44, 410, 2700, 13000], "C left in broken ligands by its first dose": [14, 13, 10, 9.7, 10, 10, 10], "at_400_°C_where_the_cycles_give_no_growth": {"left_on_each_nm2": {"C2*": 4.5, "C*": 1.4, "Zn*": 1.0, "CHC*": 0.068}, "most_limiting_step": "C2H2* → C2H2(g), in the dose and purge of Zn(C2H5)2. Its barrier on the bare face is 2.86 eV. Made ten times faster both ways, it raises the growth a few cycles later from 0.044 to 0.33, the most of 36 tried that pile up no residue. Over the last 20 of 200 more cycles the mean growth is 0.33 with that haste, and 0.044 without."}}, "r²SCAN+rVV10": {"outcomes": {"50 to 125 °C": "no growth of Rh, with solid C favoured", "150 °C": "no growth of Rh, with solid C favoured; the co-reactant by itself, from the clean face, goes on depositing its own metal", "175 to 625 °C": "the cycles deposit an excess of the co-reactant's metal, with solid C favoured; the co-reactant by itself, from the clean face, goes on depositing its own metal", "650 °C": "no growth of Rh, with solid C favoured"}, "°C": [100, 150, 200, 250, 300, 350, 400], "Rh in a cycle": [0, 0, 0, 0, 0, 0.074, 0.14], "Zn in a cycle": [0.011, 0.6, 16, 230, 2000, 13000, 63000], "Rh from the precursor alone, with no sink for its carbon": [0, 0, 0, 0, 0, 0.0064, 0.0066], "Rh from the precursor alone, if its residues can form solids, and its carbon graphite, with no barrier": [0.016, 0.027, 1.5, 25, 250, 1800, 8900], "atoms from Zn(C2H5)2 alone, in one dose after a long exposure of the clean face": [0.011, 0.6, 16, 230, 2100, 13000, 63000], "C left in broken ligands by its first dose": [16, 15, 12, 12, 11, 11, 12], "at_150_°C_where_the_cycles_give_no_growth": {"left_on_each_nm2": {"Zn*": 16, "CH3C*": 7.7, "Zn(C2H5)*": 4.3, "CHC*": 0.21}}}, "optB88-vdW": {"outcomes": {"50 to 300 °C": "no growth of Rh, with solid C favoured", "325 to 650 °C": "self-limited growth, with solid C favoured"}, "°C": [100, 150, 200, 250, 300, 350, 400], "Rh in a cycle": [0, 0, 0, 0, 0.13, 0.26, 0.38], "Rh from the precursor alone, with no sink for its carbon": [0, 0, 0, 0.0062, 0.011, 0.013, 0.017], "Rh from the precursor alone, if its residues can form solids, and its carbon graphite, with no barrier": [0.0087, 0.78, 13, 170, 1400, 8500, 39000], "C left in broken ligands by its first dose": [15, 13, 12, 11, 11, 11, 11], "at_300_°C_where_the_cycles_give_no_growth": {"left_on_each_nm2": {"Zn*": 15, "C2*": 3.0, "CHC*": 1.6, "CH*": 0.95}, "most_limiting_step": "C2H2* → C2H2(g), in the dose and purge of Zn(C2H5)2. Its barrier on the bare face is 2.71 eV. Made ten times faster both ways, it raises the growth a few cycles later from 0.13 to 0.75, the most of 32 tried that pile up no residue. Over the last 20 of 200 more cycles the mean growth is 0.75 with that haste, and 0.13 without."}}, "RPBE": {"outcomes": {"50 to 650 °C": "no growth of Rh, with solid C favoured"}, "°C": [100, 150, 200, 250, 300, 350, 400], "Rh in a cycle": [0, 0, 0, 0, 0, 0, 0], "Rh from the precursor alone, with no sink for its carbon": [0, 0, 0, 0, 0, 0, 0], "Rh from the precursor alone, if its residues can form solids, and its carbon graphite, with no barrier": [0, 0, 0, 0, 0, 0, 0], "C left in broken ligands by its first dose": [0, 0, 0, 0, 0, 0, 0], "at_400_°C_where_the_cycles_give_no_growth": {"left_on_each_nm2": {"C*": 3.5, "C2*": 0.7}}}, "rev-vdW-DF2, if every adsorbate crowds every other": {"50 to 275 °C": "no growth of Rh, with solid C favoured", "300 to 650 °C": "self-limited growth, with solid C favoured"}}, "one_simulated_cycle": {"about": "Cycle 3 of rev-vdW-DF2's simulation at 400 °C, on each nm². Only the largest amounts are given.", "doses": [{"dose": "Rh(C2H4)2(acac)", "gases_given_off_less_taken_up": {"Zn(g)": 0.98, "H2(g)": 0.15, "C2H4(g)": 0.088, "CO(g)": 0.084, "Rh(C2H4)2(acac)(g)": -0.044, "C2H2(g)": 0.013}, "left_after_its_purge": {"C2*": 4.7, "C*": 1.3, "Zn*": 0.051, "CHC*": 0.051}}, {"dose": "Zn(C2H5)2", "gases_given_off_less_taken_up": {"Zn(C2H5)2(g)": -420000, "Zn(g)": 420000, "C2H6(g)": 410000, "H2(g)": 360000, "C2H2(g)": 350000, "C2H4(g)": 68000, "CH4(g)": 1.4}, "left_after_its_purge": {"C2*": 4.5, "C*": 1.4, "Zn*": 1.0, "CHC*": 0.068}}]}, "simulated_window_up_to_400_°C": {"rev-vdW-DF2": "none", "r²SCAN+rVV10": "none", "optB88-vdW": "none", "RPBE": "none", "agreement": "No functional has one.", "rev-vdW-DF2, if every adsorbate crowds every other": "none", "self-limited growth, without the window's other conditions": {"rev-vdW-DF2": "none", "r²SCAN+rVV10": "none", "optB88-vdW": "325 to 400 °C", "RPBE": "none"}}}